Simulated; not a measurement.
{"formula": "Y4CP", "space_group": "C2/c", "property": "electric field gradients and quadrupole couplings", "method": {"name": "r²SCAN+rVV10", "program": "dft", "known_error": "In our tests on 74 crystals, none a known magnet or with a U, 83 quadrupole couplings lay typically 10% from the measured ones, but small ones can be far off, and in four salts with nearly degenerate d orbitals Fe's Mössbauer splittings were mostly 1.6 to 3 times too large."}, "notes": ["The gradients are for atoms at rest. Vzz is the tensor's principal value of largest size. A site's number counts its element's sites in the structure's order.", "The gradients are those of the magnetic state, whose order, uneven filling of the orbitals or slight distortion can give a site a gradient or an asymmetry that the structure's symmetry forbids. Where it makes a site's atoms differ, the largest is given."], "caution": "Some of these results are doubtful; see the notes after them.", "values": {"sites": {"Y1": {"Vzz_1e21_V_per_m2": 7.96, "asymmetry": 0.34}, "Y2": {"Vzz_1e21_V_per_m2": -8.33, "asymmetry": 0.42}, "C": {"Vzz_1e21_V_per_m2": -0.18, "asymmetry": 0.07, "Vzz_axis": "at 52° to its shortest bond (to Y)"}, "P": {"Vzz_1e21_V_per_m2": -1.81, "asymmetry": 0.5}}}, "structure": {"cell": {"a": 7.649, "b": 14.853, "c": 6.463, "beta": 124.89}, "sites": [["Y", "8f", 0.2119, 0.1847, 0.2347], ["Y", "8f", 0.2263, 0.0557, 0.7225], ["C", "4e", 0, 0.0641, 0.25], ["P", "4e", 0, 0.5733, 0.25]], "relaxed_in": "r²SCAN+rVV10", "starting_structure": "a calculated one from the Alexandria database"}, "ground_state": {"method": "r²SCAN+rVV10", "program": "dft", "energy_above_hull_meV_per_atom": 72, "magnetic_order": "ferromagnetic", "kind_of_order_is_decided_in_this_method": false}, "notes_on_the_results": {"notes": ["By Löwdin's projections, C's p orbital along the axis of Vzz holds 1.17 electrons, and the two across it 1.16 each on average. These counts move charge from anions to cations, so they compare only between sites with like neighbours, and to about 0.03 electron. In our tests an imbalance of under 0.2 electron followed the gradient poorly.", "At Y1, Y2 and P, a coarser mesh of k-points may change the gradient by up to a quarter, or by 0.04 × 10²¹ V/m² where it is small.", "The remaining notes are on the crystal's structure and ground state.", "The magnetic order is undecided, since a rougher run with opposed spins, which are slight within the atomic spheres, ended near or below parallel spins and wasn't followed up. DFT often gives a metal weak moments that the real one lacks, so this one's may not be real."]}, "run_times": {"this_property": ["r²SCAN+rVV10 single point with electric field gradients, 2 runs (12 atoms, spin-polarised): 71 s (320 k-points) and 1.9 min (720 k-points) on 16 vCPUs (AMD EPYC).", "r²SCAN+rVV10 single point (12 atoms, 320 k-points, spin-polarised): 78 s on 16 vCPUs (AMD EPYC).", "Together these used 70 vCPU-minutes."]}}